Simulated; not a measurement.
{"formula": "CsVMoF6", "space_group": "Imma", "property": "a calculation that gave no result", "of": {"calculation": "magnetocrystalline anisotropy", "settings": {"functional": "r2SCAN", "self-consistent": false}}, "method": {"name": "magnetocrystalline anisotropy, for the crystal as relaxed in r²SCAN+U (U = 1 eV on V and 2.7 eV on Mo)", "program": "dft"}, "notes": ["The remaining notes are on the crystal's structure and ground state.", "The gap in r²SCAN+U may be too narrow, but a U on Mo or W can also open a gap in a crystal that is really a metal.", "r²SCAN+U can choose the wrong magnetic order, or give one to a crystal that really has none."], "caution": "The crystal's structure or ground state is in some doubt; see the notes after the results.", "structure": {"cell": {"a": 7.591, "b": 7.647, "c": 10.742}, "sites": [["Cs", "4e", 0, 0.25, 0.6048], ["V", "4c", 0.25, 0.25, 0.25], ["Mo", "4a", 0, 0, 0], ["F", "4e", 0, 0.25, 0.3216], ["F", "4e", 0, 0.25, 0.9228], ["F", "16j", 0.2011, 0.0505, 0.1222]], "relaxed_in": "r²SCAN+U (U = 1 eV on V and 2.7 eV on Mo)", "starting_structure": "a calculated one from the Alexandria database"}, "ground_state": {"method": "r²SCAN+U", "program": "dft", "energy_above_hull_meV_per_atom": 18, "magnetic_order": "ferromagnetic", "kind_of_order_is_decided_in_this_method": false}, "notes_on_the_results": {"notes": ["The anisotropy is not settled, since the spins' response to spin–orbit coupling could not be solved in second variation. Self-consistent runs, which don't need that response, weren't made.", "The remaining notes are on the crystal's structure and ground state.", "The lowest calculated mixture of competing phases rests on the fitted energy of Mo, with which that metal's compounds are usually off by 0.1 eV for each of its atoms, and seldom by over 0.3. Alloys and other metal-rich compounds of Mo are left out in r²SCAN+U, and one of them might lower the mixture.", "The magnetic order is undecided, since the lowest states are too close to rank with confidence."]}, "run_times": {"this_calculation": ["r²SCAN single point with force-theorem magnetic anisotropy, stopped by an error (18 atoms, 3×3×3 k-mesh, spin-polarised): 1.9 min on 16 vCPUs (Intel Xeon).", "r²SCAN single point (18 atoms, 3×3×3 k-mesh, spin-polarised): 7.8 min on 4 vCPUs (Intel Xeon).", "r²SCAN single point (18 atoms, 5×5×5 k-mesh, spin-polarised): 31 s on 16 vCPUs (Intel Xeon).", "pymatgen, Ewald sums of magnetic dipoles: 1 s on 4 vCPUs (AMD EPYC).", "Together these used 70 vCPU-minutes."]}}